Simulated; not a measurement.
{"formula": "Rb4Fe3F12", "space_group": "C2/m", "property": "magnetic ground state among collinear orders", "method": {"name": "r²SCAN+U (U = 2.5 eV on Fe)", "program": "dft", "known_error": "On oxides and halides with a U in our tests, it told rightly whether a magnet has a net moment or is an antiferromagnet in 158 of 184, missed measured ordered moments by 0.3 μB on average, and gave an order to 10 of 11 that really have none. Its competing phases and elements may have used any of our builds. Put on one zero, their energies agreed within 0.13 meV per atom in nine of ten, but about one magnetic run in fifty ended in another state."}, "notes": ["The moments are spins alone, and a site's is that within a sphere whose radius is about 0.4 of its atom's shortest bond.", "A label such as Fe1 counts that element's sites, in the structure's order.", "In our tests on five chlorides and bromides, the gap in r²SCAN with a U was up to 1.5 eV too narrow. We have tested no fluoride, whose gap may be several eV too narrow.", "With a U, an order of the d orbitals can distort a crystal far more than it really does."], "caution": "Some of these results are doubtful; see the notes after them.", "values": {"magnetic_order": "ferrimagnetic", "kind_of_order_is_decided_in_this_method": false, "net_moment_μB_per_formula_unit": 6.0, "magnetisation_T": 0.24, "site_moments_μB": {"Fe1": -3.49, "Fe2": 4.0, "F4": 0.13, "F2": 0.13, "F1": 0.04}, "list_of_orders": [{"order": "spins opposed in all of the Fe1–Fe2 pairs at 4.15 Å, all at 4.18 Å and all of the Fe2–Fe2 pairs at 4.77 Å", "energy_meV_per_magnetic_atom": -39}, {"order": "the ground state's order (spins opposed in all of the Fe1–Fe2 pairs at 4.15 Å, all at 4.18 Å and none of the Fe2–Fe2 pairs at 4.77 Å)", "energy_meV_per_magnetic_atom": -39}, {"order": "spins opposed in all of the Fe1–Fe2 pairs at 4.15 Å, none at 4.18 Å and all of the Fe2–Fe2 pairs at 4.77 Å", "energy_meV_per_magnetic_atom": -28}, {"order": "parallel spins", "energy_meV_per_magnetic_atom": 0}]}, "structure": {"cell": {"a": 10.174, "b": 5.872, "c": 10.133, "beta": 109.06}, "sites": [["Rb", "4i", 0.1381, 0, 0.4113], ["Rb", "4i", 0.2866, 0, 0.8668], ["Fe", "2a", 0, 0, 0], ["Fe", "4i", 0.4178, 0, 0.2503], ["F", "4i", 0.2165, 0, 0.122], ["F", "4i", 0.3912, 0, 0.6485], ["F", "8j", 0.0441, 0.2593, 0.8809], ["F", "8j", 0.1263, 0.2629, 0.6472]], "relaxed_in": "r²SCAN+U (U = 2.5 eV on Fe)", "starting_structure": "a guess, made by putting other elements into another crystal's structure, and relaxing or resizing it with learned potentials"}, "ground_state": {"method": "r²SCAN+U", "program": "dft", "energy_above_hull_meV_per_atom": 2}, "notes_on_the_results": {"notes": ["By their coarse meshes of k-points, the list's energies can be several meV off.", "The crystal's relaxation began in space group R-3m with 19 atoms in the primitive cell, and didn't keep that symmetry.", "The magnetic order is undecided, since the lowest states are too close to rank with confidence. One of them has opposed spins and no net moment, and the values are for another. Spins are opposed in all of the Fe1–Fe2 pairs at 4.14 Å and in all at 4.18 Å. The pairs that F bridges at over 140° are Fe–F–Fe at 4.14 Å (176°) and 4.18 Å (176°), all opposed.", "This is the lowest state found from 14 collinear starts. The list's distances and energies, per Fe, are from rougher runs with fewer k-points, on the structure relaxed from parallel spins. With the two compared states relaxed and with the full k-points, this state lies 39 meV per Fe below parallel spins. The list leaves out further states, from −28 up.", "The electrons with a U may settle in several states, and this is the lowest that a search found in this cell. The orbitals with a U have less symmetry than the starting structure, and the atoms were free to follow. A run that starts from free atoms' orbitals, with high parallel spins, ends instead in a metal. That lies 41 meV per atom above the lowest state that a search of the orbitals finds, with both on a starting guess that a learned potential had relaxed and DFT hadn't."]}}